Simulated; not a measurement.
{"formula": "K3Zn2CoF9", "space_group": "P-3m1", "property": "effective masses", "method": {"name": "r²SCAN+U without spin–orbit coupling or phonons, as the bare bands' conductivity masses, averaged over each edge's carriers at 300 K", "program": "The DFT code and BoltzTraP2 26.3.1"}, "notes": ["A carrier's mass is the harmonic mean over directions.", "The distance to the next band is the least at one k-point, among the states within 0.1 eV of the edge.", "The masses are averaged over magnetic domains.", "The moments are held in their order, which a real crystal may have lost at 300 K. Another order, even of nearly the same energy, can halve or double a heavy mass.", "Values are capped at 50 mₑ. A heavier mass is only rough, and the interpolation's noise can make it far too light.", "These masses can depend strongly on the U, and with the same U two codes differed by a quarter in one of our tests. Real carriers in such a crystal may hop as small polarons, which are left out.", "The remaining notes are on the crystal's structure and ground state.", "In our tests on five chlorides and bromides, the gap in r²SCAN with a U was up to 1.5 eV too narrow. We have tested no fluoride, whose gap may be several eV too narrow.", "r²SCAN+U can choose the wrong magnetic order, or give one to a crystal that really has none."], "caution": "Some of these results are doubtful; see the notes after them.", "values": {"electron_mass_mₑ": "over 50", "electron_masses_by_direction_mₑ": {"in the ab plane": "over 50", "along c": "over 50"}, "electron_density_of_states_mass_mₑ": 25, "effective_density_of_conduction_states_at_300_K_per_cm3": 3.2e+21, "distance_to_the_next_conduction_band_of_its_spin_eV": 0.2, "hole_mass_mₑ": "over 50", "hole_masses_by_direction_mₑ": {"in the ab plane": 42, "along c": "over 50"}, "hole_density_of_states_mass_mₑ": 25, "effective_density_of_valence_states_at_300_K_per_cm3": 3.2e+21, "distance_to_the_next_valence_band_of_its_spin_eV": 0.0}, "structure": {"cell": {"a": 5.734, "c": 7.016}, "sites": [["K", "1a", 0, 0, 0], ["K", "2d", "1/3", "2/3", 0.334], ["Zn", "2d", "1/3", "2/3", 0.8338], ["Co", "1b", 0, 0, 0.5], ["F", "3e", 0.5, 0, 0], ["F", "6i", 0.1676, 0.8324, 0.6668]], "relaxed_in": "r²SCAN+U (U = 2.3 eV on Co)", "starting_structure": "a calculated one from the Alexandria database"}, "ground_state": {"method": "r²SCAN+U", "program": "dft", "energy_above_hull_meV_per_atom": 1, "magnetic_order": "antiferromagnetic"}, "notes_on_the_results": {"notes": ["Electrons: 300 mₑ in the ab plane and 4600 along c, with a harmonic mean of 440. Their density-of-states mass, with all bands and valleys, is 25.3 mₑ. At the edge's own wavevector, the next band of its spin lies 0.20 eV higher. Among the states within 0.1 eV of the edge, that vertical distance is no smaller.", "Holes: 42.3 mₑ in the ab plane and 620 along c, with a harmonic mean of 61. Their density-of-states mass, with all bands and valleys, is 25.2 mₑ. At the edge's own wavevector, the next band of its spin lies 0.05 eV lower. Among the states within 0.1 eV of the edge, that vertical distance falls to zero.", "The magnetic cell is twice as large as the crystal's primitive cell. That folds the bands, so the next band can be the same one, brought from another wavevector.", "The interpolation failed our checks on a uniform k-mesh of 135 points, so these masses are from one of 360, with any finer points near the band edges.", "A check of the slopes at some points suggests that the interpolation makes the holes about 8% too heavy."], "on_the_method": {"known_error": "We have no test on magnets or on bands as narrow as its electrons' and holes', whose masses depend strongly on the functional and the U, and whose real carriers often hop as small polarons."}}, "run_times": {"this_property": ["r²SCAN+U single point with band energies, 11 runs (30 atoms, 144 k-points, spin-polarised): from 31 s (bands at 97 k-points) to 4.0 min (bands at 320 k-points) on 16 vCPUs, summing to 18 min.", "BoltzTraP2, band interpolation and Boltzmann transport, 2 runs (30 atoms, 10 bands): 3 s (138 irreducible k-points) and 8 s (287 irreducible k-points) on 4 vCPUs (AMD EPYC).", "Together these used 4.9 vCPU-hours."]}}